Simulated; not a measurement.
{"formula": "Ba3Al3N5", "space_group": "P-1", "property": "orbital make-up of the electronic states", "method": {"name": "r²SCAN, with Löwdin's projections of the states", "program": "our DFT code", "known_error": "In our tests on 61 crystals, our DFT code and VASP agreed within 0.05 eV on a centre and 1 point on a share nine times in ten, but another choice of orbitals often changes a share by 10 to 60% of itself, and typically moves a centre by 0.1 eV, or by 0.3 for an early metal's d and 0.7 for a metal's p."}, "notes": ["Our DFT code projects the states on free atoms' orbitals, made orthogonal by Löwdin's method, and our own script averages over energy, so counts and shares are approximate.", "A shell's centre is the mean energy of the middle 80% of its filled states, over all its element's atoms, and its marks are the means around their 10% and 90% points. Its count includes its share of the bonds, so a formally empty shell has one too.", "What a shell has below the lowest energy that is counted, as in the 2s bands of N, O and F, is left out, so its count can be short.", "Energies are from the valence-band top, and states are counted down to −12 eV, or −17 for Ba 5p. A shell may have gaps between its marks, so its centre is a mean and needn't be a level. Weight in a distant band can pull a mark far out, and the centre too.", "The shares of the highest filled and the lowest empty state are means over any states that are degenerate with them. Those within 0.3 eV can differ, since a flatter band nearby can outweigh that state.", "The rest of the states lies in shells that aren't named, such as most elements' outer s, or in no orbital, as between the atoms. Most metals' empty p shells aren't projected on, so their neighbours' counts and shares take in part of that weight.", "The empty d shell of Ba is projected on for the shares, and not for the counts.", "The d shell of Ba is wide enough to take in part of the neighbours' states, so its weight in the filled states can be too high.", "These states are calculated without spin–orbit coupling, which would split Ba 5p.", "The remaining notes are on the crystal's structure and ground state.", "The gap in r²SCAN is typically 20 to 30% too narrow, by our tests."], "structure": {"cell": {"a": 5.876, "b": 7.566, "c": 8.786, "alpha": 108.76, "beta": 100.74, "gamma": 96.78}, "sites": [["Ba", "2i", 0.1625, 0.1581, 0.217], ["Ba", "2i", 0.1647, 0.3558, 0.882], ["Ba", "2i", 0.3096, 0.9285, 0.6107], ["Al", "2i", 0.1966, 0.47, 0.5806], ["Al", "2i", 0.4017, 0.6077, 0.2933], ["Al", "2i", 0.4157, 0.8195, 0.9772], ["N", "2i", 0.1317, 0.5475, 0.39], ["N", "2i", 0.2806, 0.0154, 0.9223], ["N", "2i", 0.3142, 0.7185, 0.1314], ["N", "2i", 0.3189, 0.2438, 0.5448], ["N", "2i", 0.4361, 0.6115, 0.7812]], "relaxed_in": "r²SCAN", "starting_structure": "a calculated one from the Materials Project"}, "values": {"filled_shells": {"Ba 5p": {"electrons_per_atom": 5.9, "centre_eV": -12.24, "lower_mark_eV": -13.9, "upper_mark_eV": -10.7}, "Al 3p": {"electrons_per_atom": 1.0, "centre_eV": -2.96, "lower_mark_eV": -6.5, "upper_mark_eV": -1.5}, "N 2p": {"electrons_per_atom": 4.6, "centre_eV": -1.97, "lower_mark_eV": -4.5, "upper_mark_eV": -0.5}}, "shares_within_0.3_eV_of_the_valence_band_top_percent": {"N 2p": 84, "Ba 5d": 7, "Al 3p": 1, "the rest": 8}, "shares_within_0.3_eV_of_the_conduction_band_bottom_percent": {"Ba 5d": 74, "N 2p": 8, "Al 3p": 4, "the rest": 14}, "shares_of_the_highest_filled_state_percent": {"N 2p": 86, "Ba 5d": 6, "Al 3p": 1, "the rest": 7}, "shares_of_the_lowest_empty_state_percent": {"Ba 5d": 74, "N 2p": 8, "Al 3p": 7, "the rest": 11}}, "ground_state": {"method": "r²SCAN", "program": "our DFT code", "energy_above_hull_meV_per_atom": 42, "magnetic_order": "none"}, "notes_on_the_results": {"notes": ["The highest energy at which Ba 5p holds most of the states is −10.86 eV, and the next band begins 4.85 eV above that."]}, "run_times": {"this_property": ["Our DFT code, r²SCAN single point with density of states, 2 runs (22 atoms, 60 k-points, 560-point k-mesh for the density of states): 69 to 73 s each on 16 vCPUs (AMD EPYC).", "Of these, the runs added for the analysis of the shells (methods run: r²SCAN) used 18 vCPU-minutes.", "Of these, the runs added for the analysis of the band edges (methods run: r²SCAN) used 19 vCPU-minutes.", "A calculation may also rest on runs that weren't added for it."]}}